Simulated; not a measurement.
{"material": "RhPb on 3C-SiC(001)", "family": "contacts to silicon carbide", "design": {"semiconductor": "3C-SiC", "face": "(001)", "contact": "RhPb"}, "name": "RhPb on 3C-SiC(001)", "semiconductor": "3C-SiC", "semiconductor_face": "(001)", "contact": "RhPb", "contact_structure": "relaxed from COD 1537877", "contact_space_group": "P6/mmm", "spin": "none, so any magnetic order is left out", "terminating_element": null, "segregated_element": null, "method": "Periodic cells of alternating semiconductor and contact, each with two interfaces and its own orientation of the contact, which takes the strain. The learned potential PET-MAD chose each cell's endings and arrangement. Our DFT code then relaxed all but the semiconductor's middle in r²SCAN (PAW, 480 eV). A barrier joins r²SCAN's Fermi level to the bulk's HSE06 band edges through the electrostatic potential in that middle, with spin–orbit coupling in the valence edge. It and the interface energy are means of the cell's two interfaces. The interface energy is against the bulk semiconductor and the strained contact, whose strain energy is the learned potential's, at the chemical potentials given, which are in the middle of any range that is left free, and against the pure element for any added atoms. That with no reservoir has each cell at the potentials that favour it least, of those that the two crystals allow. A relaxation has settled once its forces are under 0.12 eV/Å and the next step promises under 0.03 eV, or once they are under 0.35 eV/Å and two steps have gained under 0.03 eV.", "check_against_measurements": {"summary": "This method failed its comparison with measurements on such contacts. Against 8 published barriers of cleanly laid or reacted contacts on bare 6H-SiC, it was 0.39 eV off (root mean square), and 0.18 eV too high on average. Seven more, on oxygen-covered 3C-SiC, were 0.71 eV too low. Over all 15, the difference between two contacts was 0.51 eV off, which is worse than the 0.41 eV of predicting none, and had the right sign in only 12 of 23 pairs that differ by 0.2 eV or more. Most compounds, and interface energies, are unchecked. The calculated gaps are 0.11 to 0.14 eV under the measured ones in Hara's thesis (Kyoto University). So these values are this method's, and aren't known to be a real contact's.", "properties": {}}, "notes": ["with one cell, the barrier is that of the arrangement found, and another search could give a different one", "every interface is clean and at 0 K; the search lets the outer 3 to 4 Å of each crystal mix, which for a reactive metal can take up most or all of the contact, as that may be only 11 Å thick", "the search is short and can miss the lowest arrangement, and the barriers have no image lowering or band bending", "the k-mesh is shifted to leave out the zone's centre, so states at a band's very edge aren't sampled; a negative barrier means that the Fermi level lies in the band, and its size is rough", "VASP supplied the band edges' small steps from the k-mesh to the true extrema, and the spin–orbit shift"], "electron_barrier_eV": 0.78, "hole_barrier_eV": 1.45, "hse06_band_gap_eV": 2.22, "interface_energy_J_per_m2": 0.99, "interface_energy_with_no_reservoir_J_per_m2": 1.47, "values_are": "means over the cells", "cells_without_a_result": 0, "barrier_standard_error_eV": 0.27, "barrier_standard_error_is": "from the 0.27 eV by which such a contact's cells usually scatter", "chemical_potentials_against_the_elements_eV": {"Si": -0.36, "C": -0.36, "Rh": -0.15, "Pb": -0.15}, "cells": [{"contact_face": "(10-10)", "contact_strains_percent": [5.0, -5.3], "area_angstrom2": 75.8, "formula": "C80Pb27Rh34Si90", "electron_barrier_eV": 0.78, "hole_barrier_eV": 1.45, "interface_energy_J_per_m2": 0.99, "rough_electron_barriers_at_the_semiconductors_upper_and_lower_faces_from_the_field_in_its_middle_eV": [0.7, 0.85], "k_mesh": [4, 2, 1], "largest_force_eV_per_angstrom": 0.049, "relaxation_settled": true, "thickest_mixed_layer_angstrom": 1.4, "contact_atoms": 61, "contact_atoms_over_3.6_angstrom_from_the_semiconductors": 38, "structure_from_the_learned_potential": {"lattice_angstrom": [[3.079, 6.157, 0.0], [-9.236, 6.157, 0.0], [-3.612, 3.992, 40.603]], "species": ["Pb", "Pb", "Rh", "Rh", "Rh", "Pb", "Pb", "Pb", "Pb", "Rh", "Rh", "Rh", "Rh", "Rh", "Rh", "Rh", "Si", "Si", "Si", "Si", "Si", "Si", "Si", "Si", "C", "C", "C", "C", "C", "C", "C", "C", "Si", "Si", "Si", "Si", "Si", "Si", "Si", "Si", "C", "C", "C", "C", "C", "C", "C", "C", "Si", "Si", "Si", "Si", "Si", "Si", "Si", "Si", "C", "C", "C", "C", "C", "C", "C", "C", "Si", "Si", "Si", "Si", "Si", "Si", "Si", "Si", "C", "C", "C", "C", "C", "C", "C", "C", "Si", "Si", "Si", "Si", "Si", "Si", "Si", "Si", "C", "C", "C", "C", "C", "C", "C", "C", "Si", "Si", "Si", "Si", "Si", "Si", "Si", "Si", "C", "C", "C", "C", "C", "C", "C", "C", "Si", "Si", "Si", "Si", "Si", "Si", "Si", "Si", "C", "C", "C", "C", "C", "C", "C", "C", "Si", "Si", "Si", "Si", "Si", "Si", "Si", "Si", "C", "C", "C", "C", "C", "C", "C", "C", "Si", "Si", "Si", "Si", "Si", "Si", "Si", "Si", "C", "C", "C", "C", "C", "C", "C", "C", "Si", "Si", "Si", "Si", "Si", "Si", "Si", "Si", "C", "C", "C", "C", "C", "C", "C", "C", "Si", "Si", "Si", "Si", "Si", "Si", "Si", "Si", "Rh", "Rh", "Si", "Rh", "Rh", "Rh", "Rh", "Pb", "Pb", "Pb", "Si", "Rh", "Pb", "Rh", "Rh", "Pb", "Pb", "Pb", "Pb", "Pb", "Rh", "Rh", "Rh", "Rh", "Rh", "Rh", "Pb", "Pb", "Pb", "Pb", "Pb", "Pb", "Rh", "Rh", "Rh", "Pb", "Pb", "Pb", "Rh", "Rh", "Rh", "Rh", "Rh", "Rh", "Pb", "Pb", "Pb"], "cartesian_positions_angstrom": [[-3.164, 8.58, -14.84], [-0.928, 3.866, -14.762], [-5.549, 7.242, -14.674], [1.584, 5.218, -14.669], [-3.609, 3.115, -14.633], [-8.092, 6.085, -14.653], [-6.914, 9.217, -13.112], [-3.69, 5.499, -13.077], [0.026, 6.948, -13.002], [-0.044, 4.409, -12.178], [-3.024, 7.901, -12.129], [-0.111, 1.658, -12.107], [-6.111, 4.347, -12.076], [-5.928, 11.384, -12.074], [-6.225, 6.977, -11.989], [-3.106, 3.166, -11.712], [1.554, 4.693, -10.473], [-4.612, 7.665, -10.444], [-1.498, 4.54, -10.395], [-7.764, 7.67, -10.397], [-1.578, 7.799, -10.363], [-4.576, 10.776, -10.356], [-1.536, 1.682, -10.346], [-4.646, 4.502, -10.325], [-1.537, 6.164, -9.346], [-7.679, 9.265, -9.33], [1.512, 6.214, -9.311], [-4.592, 6.119, -9.3], [-4.634, 9.208, -9.285], [-7.696, 6.156, -9.235], [-1.51, 3.116, -9.149], [-1.573, 9.22, -9.131], [-0.008, 6.17, -8.208], [-3.066, 6.151, -8.203], [-6.167, 9.236, -8.205], [-0.017, 0.013, -8.187], [-6.146, 6.154, -8.181], [0.047, 3.102, -8.159], [-3.124, 9.221, -8.133], [-3.075, 3.084, -8.111], [-6.169, 10.778, -7.101], [-6.153, 7.699, -7.096], [0.014, 4.644, -7.086], [0.012, 1.546, -7.086], [-3.092, 7.674, -7.076], [-0.003, 7.684, -7.07], [-6.171, 4.622, -7.075], [-3.073, 4.637, -7.067], [-1.532, 1.538, -5.991], [-7.691, 7.694, -5.994], [-4.631, 10.781, -5.994], [-1.53, 4.626, -5.989], [1.544, 4.626, -5.992], [-1.544, 7.689, -5.988], [-4.625, 7.691, -5.989], [-4.623, 4.624, -5.988], [1.544, 6.16, -4.896], [-1.538, 3.081, -4.903], [-4.62, 9.237, -4.903], [-7.698, 6.158, -4.898], [-7.696, 9.237, -4.903], [-1.538, 6.158, -4.893], [-4.619, 3.079, -4.903], [-4.623, 6.158, -4.894], [-6.157, 9.236, -3.81], [0.0, 0.0, -3.81], [-3.079, 6.157, -3.81], [-3.079, 9.236, -3.81], [-6.157, 6.157, -3.81], [0.0, 3.079, -3.81], [0.0, 6.157, -3.81], [-3.079, 3.079, -3.81], [-6.157, 10.775, -2.721], [0.0, 1.539, -2.721], [-3.079, 7.696, -2.721], [-6.157, 4.618, -2.721], [-6.157, 7.696, -2.721], [0.0, 4.618, -2.721], [0.0, 7.696, -2.721], [-3.079, 4.618, -2.721], [-4.618, 7.696, -1.633], [-4.618, 10.775, -1.633], [-1.539, 4.618, -1.633], [-1.539, 7.696, -1.633], [-4.618, 4.618, -1.633], [-7.696, 7.696, -1.633], [1.539, 4.618, -1.633], [-1.539, 1.539, -1.633], [-4.618, 9.236, -0.544], [-7.696, 6.157, -0.544], [-1.539, 6.157, -0.544], [-4.618, 3.079, -0.544], [-4.618, 6.157, -0.544], [1.539, 3.079, -0.544], [1.539, 6.157, -0.544], [-1.539, 3.079, -0.544], [-3.079, 6.157, 0.544], [-3.079, 9.236, 0.544], [0.0, 3.079, 0.544], [0.0, 6.157, 0.544], [-3.079, 3.079, 0.544], [-6.157, 6.157, 0.544], [-6.157, 9.236, 0.544], [0.0, 0.0, 0.544], [-3.079, 7.696, 1.633], [-6.157, 4.618, 1.633], [0.0, 4.618, 1.633], [0.0, 7.696, 1.633], [-3.079, 4.618, 1.633], [-6.157, 7.696, 1.633], [-6.157, 10.775, 1.633], [0.0, 1.539, 1.633], [-1.539, 4.618, 2.721], [-1.539, 7.696, 2.721], [-7.696, 7.696, 2.721], [1.539, 4.618, 2.721], [-1.539, 1.539, 2.721], [-4.618, 4.618, 2.721], [-4.618, 7.696, 2.721], [-4.618, 10.775, 2.721], [-1.539, 6.157, 3.81], [-4.618, 3.079, 3.81], [1.539, 3.079, 3.81], [1.539, 6.157, 3.81], [-1.539, 3.079, 3.81], [-4.618, 6.157, 3.81], [-4.618, 9.236, 3.81], [-7.696, 6.157, 3.81], [0.001, 3.077, 4.899], [0.002, 6.154, 4.9], [-6.158, 6.155, 4.9], [-6.157, 9.235, 4.899], [-9.236, 6.155, 4.9], [-3.078, 3.076, 4.898], [-3.078, 6.155, 4.9], [-3.079, 9.234, 4.9], [-6.158, 7.696, 5.986], [-0.002, 1.538, 5.987], [0.003, 7.695, 5.988], [-3.079, 7.694, 5.99], [-6.161, 4.616, 5.991], [-3.076, 4.613, 5.991], [-6.16, 10.773, 5.992], [0.007, 4.614, 5.992], [-1.536, 7.693, 7.075], [-7.698, 7.695, 7.075], [-4.62, 4.616, 7.077], [-1.531, 4.608, 7.078], [-1.537, 1.535, 7.082], [-4.621, 7.692, 7.079], [1.544, 4.614, 7.093], [-4.625, 10.774, 7.085], [-1.529, 6.148, 8.16], [-1.542, 9.232, 8.169], [-4.622, 6.153, 8.168], [-7.702, 6.165, 8.166], [-7.697, 9.222, 8.177], [-1.529, 3.071, 8.18], [1.544, 6.161, 8.186], [-4.629, 9.227, 8.174], [-3.067, 6.151, 9.235], [-3.078, 3.073, 9.251], [-0.003, 6.143, 9.264], [-6.173, 6.154, 9.259], [0.015, 3.059, 9.285], [-6.165, 9.215, 9.278], [-3.09, 9.239, 9.258], [0.013, 0.022, 9.281], [-3.079, 4.629, 10.334], [-6.163, 10.778, 10.31], [0.005, 4.602, 10.364], [-6.176, 4.622, 10.335], [-3.071, 7.671, 10.32], [0.003, 7.68, 10.342], [-6.167, 7.664, 10.376], [0.025, 1.555, 10.422], [-1.563, 4.479, 11.409], [-4.632, 4.731, 11.446], [-4.644, 10.731, 11.44], [-1.542, 7.876, 11.365], [-4.605, 7.532, 11.45], [1.564, 4.717, 11.456], [-1.553, 1.524, 11.492], [-7.648, 7.679, 11.6], [-7.051, 9.492, 13.135], [-4.518, 9.137, 13.156], [-0.649, 5.145, 13.516], [-1.61, 9.202, 13.171], [-8.097, 5.962, 13.223], [-1.86, 3.062, 13.301], [1.404, 6.196, 13.31], [-3.05, 6.898, 14.076], [-5.86, 5.154, 14.338], [0.274, 2.116, 14.474], [-0.254, 7.717, 14.518], [-0.089, 5.645, 15.711], [2.79, 5.362, 15.839], [-1.92, 8.999, 15.91], [-7.143, 7.006, 16.008], [-4.873, 8.624, 16.069], [-2.509, 4.096, 15.996], [-6.06, 5.061, 17.584], [1.024, 2.962, 17.519], [-1.044, 7.162, 17.685], [-5.888, 7.63, 18.496], [1.382, 5.526, 18.3], [-3.822, 3.579, 18.468], [-3.328, 8.708, 18.463], [-8.408, 6.576, 18.484], [-1.194, 4.535, 18.386], [-3.563, 6.127, 19.325], [-5.629, 10.188, 19.333], [-1.504, 1.957, 19.228], [-2.023, 9.193, 20.94], [-7.166, 7.103, 20.925], [0.047, 5.027, 20.885], [-4.591, 8.15, 20.969], [2.543, 6.082, 20.9], [-2.487, 4.056, 20.913], [-3.57, 6.068, 22.589], [-5.637, 10.193, 22.614], [-1.511, 1.995, 22.524], [-3.313, 8.64, 23.434], [-8.452, 6.643, 23.362], [-1.269, 4.529, 23.468], [-3.831, 3.502, 23.394], [-5.881, 7.59, 23.43], [1.274, 5.576, 23.373], [-1.0, 7.114, 24.278], [-6.171, 5.048, 24.349], [1.056, 3.024, 24.351]]}, "structure_relaxed_in_r2scan": {"lattice_angstrom": [[3.079, 6.157, 0.0], [-9.236, 6.157, 0.0], [-3.552, 4.053, 40.552]], "species": ["Pb", "Pb", "Rh", "Rh", "Rh", "Pb", "Pb", "Pb", "Pb", "Rh", "Rh", "Rh", "Rh", "Rh", "Rh", "Rh", "Si", "Si", "Si", "Si", "Si", "Si", "Si", "Si", "C", "C", "C", "C", "C", "C", "C", "C", "Si", "Si", "Si", "Si", "Si", "Si", "Si", "Si", "C", "C", "C", "C", "C", "C", "C", "C", "Si", "Si", "Si", "Si", "Si", "Si", "Si", "Si", "C", "C", "C", "C", "C", "C", "C", "C", "Si", "Si", "Si", "Si", "Si", "Si", "Si", "Si", "C", "C", "C", "C", "C", "C", "C", "C", "Si", "Si", "Si", "Si", "Si", "Si", "Si", "Si", "C", "C", "C", "C", "C", "C", "C", "C", "Si", "Si", "Si", "Si", "Si", "Si", "Si", "Si", "C", "C", "C", "C", "C", "C", "C", "C", "Si", "Si", "Si", "Si", "Si", "Si", "Si", "Si", "C", "C", "C", "C", "C", "C", "C", "C", "Si", "Si", "Si", "Si", "Si", "Si", "Si", "Si", "C", "C", "C", "C", "C", "C", "C", "C", "Si", "Si", "Si", "Si", "Si", "Si", "Si", "Si", "C", "C", "C", "C", "C", "C", "C", "C", "Si", "Si", "Si", "Si", "Si", "Si", "Si", "Si", "C", "C", "C", "C", "C", "C", "C", "C", "Si", "Si", "Si", "Si", "Si", "Si", "Si", "Si", "Rh", "Rh", "Si", "Rh", "Rh", "Rh", "Rh", "Pb", "Pb", "Pb", "Si", "Rh", "Pb", "Rh", "Rh", "Pb", "Pb", "Pb", "Pb", "Pb", "Rh", "Rh", "Rh", "Rh", "Rh", "Rh", "Pb", "Pb", "Pb", "Pb", "Pb", "Pb", "Rh", "Rh", "Rh", "Pb", "Pb", "Pb", "Rh", "Rh", "Rh", "Rh", "Rh", "Rh", "Pb", "Pb", "Pb"], "cartesian_positions_angstrom": [[-3.246, 8.514, -14.855], [-0.996, 3.823, -14.746], [-5.603, 7.13, -14.646], [1.558, 5.169, -14.653], [-3.718, 3.083, -14.605], [-8.166, 6.064, -14.686], [-6.904, 9.182, -13.065], [-3.699, 5.512, -13.099], [0.0, 6.897, -12.935], [-0.076, 4.336, -12.155], [-2.957, 7.907, -12.112], [-0.182, 1.616, -12.087], [-6.062, 4.328, -12.1], [-5.882, 11.355, -12.087], [-6.235, 6.941, -11.918], [-3.123, 3.201, -11.779], [1.553, 4.68, -10.467], [-4.574, 7.674, -10.434], [-1.554, 4.532, -10.378], [-7.806, 7.698, -10.392], [-1.503, 7.788, -10.334], [-4.553, 10.776, -10.361], [-1.61, 1.681, -10.328], [-4.583, 4.494, -10.317], [-1.534, 6.154, -9.327], [-7.689, 9.268, -9.316], [1.513, 6.201, -9.309], [-4.588, 6.12, -9.302], [-4.614, 9.215, -9.286], [-7.684, 6.163, -9.248], [-1.525, 3.112, -9.132], [-1.558, 9.22, -9.116], [-0.006, 6.156, -8.195], [-3.062, 6.157, -8.192], [-6.161, 9.236, -8.205], [-0.014, 0.011, -8.196], [-6.139, 6.16, -8.185], [0.034, 3.099, -8.151], [-3.108, 9.224, -8.128], [-3.073, 3.085, -8.092], [-6.166, 10.779, -7.103], [-6.146, 7.701, -7.096], [0.015, 4.636, -7.073], [0.016, 1.539, -7.086], [-3.09, 7.678, -7.069], [-0.002, 7.677, -7.062], [-6.168, 4.629, -7.076], [-3.072, 4.642, -7.056], [-1.53, 1.534, -5.991], [-7.688, 7.692, -5.997], [-4.627, 10.785, -5.997], [-1.53, 4.626, -5.983], [1.546, 4.625, -5.991], [-1.543, 7.69, -5.984], [-4.622, 7.693, -5.987], [-4.622, 4.628, -5.986], [1.546, 6.158, -4.896], [-1.537, 3.079, -4.902], [-4.62, 9.24, -4.904], [-7.697, 6.159, -4.899], [-7.694, 9.235, -4.905], [-1.538, 6.158, -4.89], [-4.619, 3.08, -4.902], [-4.624, 6.16, -4.892], [-6.157, 9.236, -3.81], [0.0, 0.0, -3.81], [-3.079, 6.157, -3.81], [-3.079, 9.236, -3.81], [-6.157, 6.157, -3.81], [0.0, 3.079, -3.81], [0.0, 6.157, -3.81], [-3.079, 3.079, -3.81], [-6.157, 10.775, -2.721], [0.0, 1.539, -2.721], [-3.079, 7.696, -2.721], [-6.157, 4.618, -2.721], [-6.157, 7.696, -2.721], [0.0, 4.618, -2.721], [0.0, 7.696, -2.721], [-3.079, 4.618, -2.721], [-4.618, 7.696, -1.633], [-4.618, 10.775, -1.633], [-1.539, 4.618, -1.633], [-1.539, 7.696, -1.633], [-4.618, 4.618, -1.633], [-7.696, 7.696, -1.633], [1.539, 4.618, -1.633], [-1.539, 1.539, -1.633], [-4.618, 9.236, -0.544], [-7.696, 6.157, -0.544], [-1.539, 6.157, -0.544], [-4.618, 3.079, -0.544], [-4.618, 6.157, -0.544], [1.539, 3.079, -0.544], [1.539, 6.157, -0.544], [-1.539, 3.079, -0.544], [-3.079, 6.157, 0.544], [-3.079, 9.236, 0.544], [0.0, 3.079, 0.544], [0.0, 6.157, 0.544], [-3.079, 3.079, 0.544], [-6.157, 6.157, 0.544], [-6.157, 9.236, 0.544], [0.0, 0.0, 0.544], [-3.079, 7.696, 1.633], [-6.157, 4.618, 1.633], [0.0, 4.618, 1.633], [0.0, 7.696, 1.633], [-3.079, 4.618, 1.633], [-6.157, 7.696, 1.633], [-6.157, 10.775, 1.633], [0.0, 1.539, 1.633], [-1.539, 4.618, 2.721], [-1.539, 7.696, 2.721], [-7.696, 7.696, 2.721], [1.539, 4.618, 2.721], [-1.539, 1.539, 2.721], [-4.618, 4.618, 2.721], [-4.618, 7.696, 2.721], [-4.618, 10.775, 2.721], [-1.539, 6.157, 3.81], [-4.618, 3.079, 3.81], [1.539, 3.079, 3.81], [1.539, 6.157, 3.81], [-1.539, 3.079, 3.81], [-4.618, 6.157, 3.81], [-4.618, 9.236, 3.81], [-7.696, 6.157, 3.81], [0.002, 3.078, 4.899], [0.002, 6.156, 4.9], [-6.157, 6.156, 4.9], [-6.156, 9.236, 4.899], [-9.235, 6.156, 4.9], [-3.078, 3.078, 4.898], [-3.078, 6.156, 4.9], [-3.079, 9.236, 4.9], [-6.154, 7.697, 5.986], [0.0, 1.538, 5.987], [0.004, 7.698, 5.989], [-3.079, 7.696, 5.99], [-6.16, 4.617, 5.992], [-3.076, 4.616, 5.99], [-6.156, 10.773, 5.992], [0.008, 4.616, 5.992], [-1.536, 7.698, 7.074], [-7.694, 7.696, 7.072], [-4.619, 4.622, 7.078], [-1.532, 4.611, 7.074], [-1.536, 1.536, 7.081], [-4.619, 7.695, 7.082], [1.548, 4.617, 7.09], [-4.621, 10.774, 7.087], [-1.529, 6.152, 8.152], [-1.542, 9.239, 8.168], [-4.617, 6.158, 8.172], [-7.696, 6.167, 8.161], [-7.691, 9.223, 8.167], [-1.526, 3.073, 8.175], [1.547, 6.163, 8.184], [-4.624, 9.228, 8.18], [-3.058, 6.158, 9.235], [-3.076, 3.082, 9.241], [-0.006, 6.148, 9.253], [-6.17, 6.158, 9.259], [0.024, 3.062, 9.272], [-6.166, 9.22, 9.278], [-3.086, 9.248, 9.264], [0.021, 0.023, 9.275], [-3.078, 4.638, 10.329], [-6.157, 10.782, 10.312], [0.009, 4.605, 10.346], [-6.175, 4.63, 10.345], [-3.061, 7.674, 10.331], [0.003, 7.687, 10.331], [-6.165, 7.67, 10.378], [0.033, 1.559, 10.412], [-1.558, 4.444, 11.384], [-4.617, 4.708, 11.447], [-4.643, 10.735, 11.449], [-1.528, 7.928, 11.353], [-4.603, 7.573, 11.45], [1.555, 4.755, 11.437], [-1.548, 1.525, 11.47], [-7.652, 7.691, 11.594], [-7.016, 9.558, 13.135], [-4.517, 9.142, 13.162], [-0.697, 5.132, 13.47], [-1.593, 9.188, 13.189], [-8.158, 5.966, 13.23], [-1.853, 3.023, 13.301], [1.342, 6.203, 13.308], [-3.096, 6.887, 14.058], [-5.924, 5.15, 14.332], [0.32, 2.198, 14.47], [-0.254, 7.736, 14.562], [-0.142, 5.638, 15.67], [2.76, 5.452, 15.861], [-1.943, 8.971, 15.904], [-7.158, 7.057, 16.016], [-4.888, 8.617, 16.094], [-2.527, 4.089, 16.006], [-6.083, 5.068, 17.541], [1.028, 2.95, 17.55], [-1.078, 7.144, 17.69], [-5.893, 7.606, 18.531], [1.379, 5.514, 18.249], [-3.842, 3.571, 18.462], [-3.344, 8.733, 18.451], [-8.4, 6.566, 18.507], [-1.177, 4.506, 18.351], [-3.594, 6.133, 19.292], [-5.626, 10.18, 19.33], [-1.544, 1.949, 19.169], [-2.042, 9.195, 20.93], [-7.185, 7.115, 20.93], [0.015, 5.042, 20.857], [-4.588, 8.158, 20.978], [2.494, 6.106, 20.855], [-2.498, 4.059, 20.881], [-3.594, 6.066, 22.575], [-5.656, 10.19, 22.61], [-1.543, 1.989, 22.495], [-3.325, 8.634, 23.442], [-8.458, 6.631, 23.332], [-1.288, 4.523, 23.434], [-3.864, 3.492, 23.344], [-5.906, 7.58, 23.414], [1.251, 5.56, 23.33], [-1.02, 7.097, 24.253], [-6.203, 5.05, 24.355], [1.027, 3.017, 24.299]]}}], "notes_on_the_results": {"notes": ["the search could add or remove atoms at the chemical potentials given, as if from a reservoir, and the interface energy includes what that gained; had the two crystals been their only source, with pure elements left over, the same cells would give 1.47 J/m², or less if those elements reacted in turn"]}, "run_times": ["structure search with the learned potential PET-MAD (231 atoms): 1,269 s on 16 vCPUs (AMD EPYC).", "r²SCAN relaxation in our DFT code (231 atoms): 359 s on 16 vCPUs (AMD EPYC).", "r²SCAN single point in our DFT code (231 atoms): 1,251 s on 16 vCPUs (Intel Xeon)."]}